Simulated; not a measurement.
{"material": "amorphous In₃₆Sn₃₄Si₃₀ oxide", "nominal_atomic_percent": {"In": 12.77, "O": 64.54, "Si": 10.64, "Sn": 12.06}, "how_its_cells_were_made": "The learned potential PET-MAD-S 1.6 cooled 6 melts of about 100 atoms (starting temperature 3700 to 4200 K) at 81 to 93 K/ps, with its pressure corrected to DFT's, to 45% of their starting temperature, and then to 300 K in a few ps. VASP, in r²SCAN+rVV10 without spin, then relaxed each glass's atoms and volume at 0 K. Springs kept the hot anions from pairing. So fast a quench leaves more disorder than a real glass has, and the composition may really crystallise or unmix.", "cell": "Number 5 of 6. One cell's values scatter about the glass's.", "atoms_in_the_cell": {"In": 14, "O": 67, "Si": 11, "Sn": 12}, "structure": {"method": "A learned potential's quench, last relaxed in r²SCAN+rVV10 by our DFT code.", "cubic_cell_side_angstrom": 11.23, "positions_angstrom": {"In": [[3.25, 2.58, 6.93], [3.56, 3.47, 3.66], [0.43, 4.39, 6.66], [7.62, 1.45, 0.3], [5.68, 7.58, 9.3], [5.11, 0.37, 5.28], [6.86, 9.88, 2.66], [1.02, 7.39, 5.9], [11.02, 8.98, 2.66], [8.79, 6.87, 1.52], [3.2, 9.3, 3.58], [4.84, 3.96, 0.78], [6.8, 8.29, 5.94], [4.02, 6.35, 5.76]], "O": [[4.92, 4.82, 2.76], [9.2, 1.89, 1.49], [6.08, 10.26, 6.59], [9.46, 8.8, 1.17], [10.79, 8.44, 4.71], [10.99, 6.28, 7.27], [9.05, 0.27, 10.28], [9.71, 10.71, 3.45], [4.21, 10.24, 9.0], [7.06, 5.86, 9.25], [0.58, 4.4, 2.32], [4.13, 7.74, 2.07], [2.02, 3.81, 8.32], [6.82, 9.31, 9.42], [2.02, 10.47, 7.58], [4.26, 3.57, 10.04], [5.61, 7.02, 7.22], [7.22, 0.72, 3.28], [7.19, 4.74, 5.32], [5.91, 2.25, 1.52], [7.41, 3.28, 7.53], [2.28, 8.34, 0.17], [1.88, 10.54, 10.16], [1.7, 8.04, 2.66], [7.81, 9.12, 4.37], [2.95, 3.48, 1.58], [2.99, 10.65, 1.42], [3.19, 0.76, 5.87], [10.86, 10.88, 8.69], [6.37, 1.1, 9.79], [1.36, 4.35, 10.83], [4.07, 6.62, 10.0], [5.54, 7.15, 4.54], [0.72, 5.52, 4.75], [5.05, 10.18, 3.77], [10.53, 6.67, 2.65], [1.23, 2.54, 6.17], [8.88, 1.24, 7.88], [8.2, 6.79, 6.83], [2.61, 6.22, 7.3], [6.17, 5.57, 0.5], [8.72, 1.72, 5.37], [11.15, 11.03, 6.07], [7.14, 3.49, 10.41], [0.52, 10.29, 1.13], [2.75, 1.38, 8.9], [5.27, 2.19, 4.19], [1.48, 10.57, 3.74], [9.79, 3.68, 6.89], [7.26, 10.61, 0.75], [9.36, 8.14, 9.73], [8.8, 5.47, 0.06], [7.61, 3.21, 3.3], [5.19, 1.52, 7.48], [8.77, 9.32, 6.96], [2.44, 5.92, 1.21], [7.66, 5.84, 2.99], [2.59, 1.68, 3.47], [9.67, 4.51, 3.96], [3.51, 4.26, 5.53], [6.88, 7.98, 1.7], [2.86, 8.03, 5.23], [1.2, 1.75, 0.46], [10.82, 2.21, 9.33], [0.06, 1.64, 3.49], [5.09, 4.43, 7.78], [0.19, 8.71, 7.41]], "Si": [[6.42, 2.12, 3.06], [0.43, 10.29, 7.45], [2.78, 10.97, 8.91], [2.64, 7.45, 1.48], [8.04, 4.63, 3.99], [9.93, 0.91, 9.06], [8.77, 2.49, 6.81], [11.0, 5.33, 3.42], [7.38, 5.1, 10.71], [1.95, 9.92, 0.39], [1.71, 4.47, 1.17]], "Sn": [[9.28, 1.47, 3.38], [1.35, 0.96, 4.98], [3.39, 5.21, 8.84], [9.51, 9.86, 5.22], [5.87, 2.84, 8.89], [6.95, 5.29, 7.21], [9.68, 7.69, 7.86], [1.46, 0.76, 2.09], [1.42, 2.56, 9.95], [5.76, 6.61, 2.6], [5.96, 10.93, 8.45], [8.52, 9.59, 10.8]]}}, "density": {"method": "The volume that VASP's r²SCAN+rVV10 gave after the learned potential's quench.", "known_error": "It was 4% from the measured density (root mean square) in 45 oxide glasses and dense films.", "g_per_cm3": 5.17}, "thermal_conductivity": {"method": "Calculated by the harmonic theory of Allen and Feldman, in r²SCAN+rVV10 without spin, by our plane-wave PAW DFT code. That relaxed the cell's atoms again at its volume, to 0.003 eV/Å, and found its force constants by perturbation theory, at 500 eV and Γ. They were interpolated to 4×4×4 wavevectors, with the long-ranged forces of the Born charges. A mode's diffusivity sums its couplings to the others by the heat flux, and we gave that sum's delta function a Gaussian's standard deviation of 1.1 meV, which is four spacings of the lower half of the modes. The modes have Bose–Einstein statistics, and the structure is frozen at every temperature. Anharmonicity, the long free paths of sound waves, any electrons' heat and a film's interfaces are left out.", "known_error": "It usually reads low, and it failed its check on films. For about 55 bulk oxide glasses at room temperature, it gave a median 0.8 of the measured value, and 0.65 to 1.1 for eight in ten. About a quarter of those were measured as diffusivities, which we multiplied by our own heat capacities. For 19 oxide and nitride films the median was 0.8 too, but that range was 0.5 to 1.6, and it predicted the changes between one laboratory's films no better than assuming none. In–Zn and In–Ga–Zn oxides read 0.45 to 0.75, and no oxide of Hf or Zr could be checked. Other temperatures are nearly unchecked, and the cold values can be much lower still, as Si₃N₄'s was at 100 K.", "at_300_k_w_per_m_k": 0.657, "along_x_y_and_z_at_300_k_w_per_m_k": [0.596, 0.679, 0.695], "by_temperature_w_per_m_k": {"100 K": 0.383, "150 K": 0.495, "200 K": 0.57, "250 K": 0.621, "300 K": 0.657, "400 K": 0.702, "500 K": 0.728, "600 K": 0.744}}, "dielectric_response": {"method": "Perturbation theory in r²SCAN+rVV10 by our DFT code, on a shifted 2×2×2 mesh, with the ions' part from the harmonic modes at Γ. One soft mode can dominate that part in a cell.", "known_error": "These weren't themselves checked against measurements. In 356 oxide cells both constants were a median 2% above those of a method in VASP, whose static constant erred by about 25% against measured oxides. That one was 1.6 to 1.8 times too high for five of nine films with much La or Zr, and only 0.4 to 0.6 of the four highest measured constants, those of Nb₂O₅, SrTa₂O₆, LaLuO₃ and a bismuth borate.", "electronic_dielectric_constant": 3.51, "static_dielectric_constant": 10.1, "mean_born_charges_e": {"In": 3.22, "O": -1.92, "Si": 3.34, "Sn": 3.88}}, "run_times": ["r²SCAN+rVV10 relaxation, perturbation theory with a field and Allen–Feldman sums in our DFT code (104 atoms): 658 s on 16 vCPUs (AMD EPYC)."]}